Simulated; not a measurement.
{"formula": "ZrS2", "space_group": "R-3m", "property": "point defect", "of": {"defect": "P on S's site", "site": ["S", "6c", 0, 0, 0.3752]}, "method": {"name": "DD-RSH-CAM supercell at one k-point, with the atoms held where r²SCAN+rVV10 left them after a search in PBEsol, and corrected for its size", "program": "VASP 6.6.1, with our DFT code for the band gap and the permittivities, and pydefect 0.10.1 for the correction", "known_error": "Four deep acceptors' levels were 0.4 to 1.2 eV deeper than measured."}, "notes": ["Charges from +1 to −1 were calculated, in a supercell of 48 atoms whose images lie 9.7 Å apart. There, at one mean-value k-point, away from Γ, VASP relaxed eleven defect structures with PBEsol, and then, with r²SCAN+rVV10, the best at each charge that the defect held. A relaxation stops, often at its first step in the second functional, once it is predicted to gain under 4 meV more in the first or 8 meV in the second, and that gain is counted. One that runs out of steps may have up to 50 meV left. The size correction (after Kumagai and Oba) uses a static permittivity of 6 to 43 by axis. Of two sites it is on the one that is lowest at a charge of −1, by 0.04 eV in PBEsol. Its other charges were started only there, and on another site its levels may differ.", "VASP then ran DD-RSH-CAM on four of the defect's structures and on the perfect cell, with the atoms held. Those are the states that were stable in r²SCAN or might become so, and the hybrid hasn't tested any other charge. The valence-band top is the perfect cell's highest level, moved by r²SCAN's step from its k-point to the true top, and the gap of 1.8 eV is DD-RSH-CAM's by our DFT code. DD-RSH-CAM's share of exact exchange falls from 100% at short range to 13% at long range, which is the inverse of the crystal's electronic permittivity, and is half way between at 0.4 Å. Where a band edge is made of d levels whose shell isn't full, DD-RSH-CAM's gap can be far too wide: by 1 to 3 eV in the monoxides from MnO to NiO (Liu et al., 2020, J. Phys.: Condens. Matter 32, 015502). In our tests it is 0.7 eV too wide in TiO₂, whose shell is empty, and in LiCoO₂, whose cobalt has no moment, it is 6.5 eV where HSE06 gives 4.2.", "Only the nearest neighbours are listed, so longer bonds may be left out.", "The remaining notes are on the crystal's structure and ground state.", "The gap in r²SCAN+rVV10 is typically 20 to 30% too narrow, by our tests."], "values": {"host_band_gap_eV": 1.82, "stable_charges": [1, -1], "further_charges_may_be_stable": true, "transition_levels": [{"charges": "+1/-1", "above_valence_band_eV": 0.77, "below_conduction_band_eV": 1.05}]}, "structure": {"cell": {"a": 3.676, "c": 35.553}, "sites": [["Zr", "6c", 0, 0, 0.0824], ["S", "6c", 0, 0, 0.2104], ["S", "6c", 0, 0, 0.3752]], "relaxed_in": "r²SCAN+rVV10", "starting_structure": "a calculated one from the Alexandria database"}, "ground_state": {"method": "r²SCAN+rVV10", "program": "our DFT code", "energy_above_hull_meV_per_atom": 0, "magnetic_order": "none"}, "notes_on_the_results": {"notes": ["As the Fermi level rises through the gap, the defect's charge goes from +1 to −1. (+1/−1) lies 0.77 eV above the valence-band top and 1.05 eV below the conduction-band bottom. It takes more than one electron at once, but there the charge 0 lies 0.03 eV higher, so near that a negative U isn't shown.", "Counting from the valence-band top, the study from r²SCAN+rVV10's energies, in HSE06's gap of 1.6 eV, has (+1/0) at 0.37 eV; (0/−1) at 0.61 eV. That puts (+1/0) 1.27 eV and (0/−1) 1.02 eV below HSE06's conduction-band bottom.", "At a charge of −1, it has 3 Zr at 2.53 Å, where S had 3 Zr at 2.57 Å. At a charge of +1, it has 1 S at 2.31 Å and 2 Zr at 2.52 Å, where S had 3 Zr at 2.57 Å (of which 1 Zr is now 2.82 Å away), and lies 0.6 Å off the site."]}, "run_times": {"this_property": ["Our DFT code, r²SCAN DFPT permittivity and Born charges with their ground state (6 atoms, 121 k-points, 392-point k-mesh for the density and further k-points of its own for the field's response): 46 s on 4 vCPUs (AMD EPYC).", "Our DFT code, RPA@r²SCAN dielectric matrix at one q-point with its ground state (6 atoms, 16 k-points, 1,245 empty bands, 150 eV screening cutoff): 23 s on 16 vCPUs (Intel Xeon).", "Our DFT code, DD-RSH-CAM single point (6 atoms, 121 k-points): 36 s on 16 vCPUs (Intel Xeon).", "Our DFT code, DD-RSH-CAM's screened stand-in single point with band energies, 2 runs (6 atoms, 121 k-points): 60 s (bands at 2 k-points) and 61 s (bands at 1 k-point) on 16 vCPUs (Intel Xeon).", "Our DFT code, r²SCAN single point, 2 runs (6 atoms): 6 s (100 k-points) and 7 s (338 k-points) on 4 vCPUs (AMD EPYC).", "Our DFT code, r²SCAN single point with band energies, 3 runs (6 atoms, 100 k-points): from 5 s (bands at 8 k-points) to 9 s (bands at 61 k-points) on 4 vCPUs (AMD EPYC), summing to 20 s.", "Our DFT code, HSE06 single point with band energies, 2 runs (6 atoms, 121 k-points): 61 s (bands at 1 k-point) and 64 s (bands at 2 k-points) on 16 vCPUs (Intel Xeon).", "Our DFT code, r²SCAN single point with band energies (6 atoms, 128 k-points, bands at 4 k-points): 9 s on 4 vCPUs (Intel Xeon).", "Our DFT code, r²SCAN DFPT Γ-point phonons, permittivity and Born charges with their ground state (6 atoms, 121 k-points, 392-point k-mesh for the density and further k-points of its own for the field's response): 33 s on 16 vCPUs (Intel Xeon).", "pydefect, finite-size charge corrections, 22 runs: 2 to 3 s each on 4 vCPUs (Intel Xeon), summing to 50 s.", "Its runs, timed or not, include those on the perfect crystal, and the semilocal search for the defect's structures."]}}